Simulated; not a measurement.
{"formula": "Ca3Pd3Ge", "space_group": "Cmcm", "property": "barrier to an atom's migration", "of": {"atom": "Ca", "mechanism": "interstitial", "path": "the easiest"}, "method": {"name": "a search for hops in the learned potential PET-MAD, which gave no path to be calculated in r²SCAN", "program": "UPET 0.3.1 and ASE 3.30", "known_error": "For self-interstitials in our tests, plain r²SCAN was within 0.06 eV of the measured barrier in four pure metals, and 0.8 eV above it in platinum."}, "notes": ["The search ran in the learned potential PET-MAD, in a supercell of 70 atoms that repeats every 10.6 Å, with the crystal's lattice held. The interstitial and its saddles were then relaxed again in a cell of 280 atoms (18.2 Å), whose energies are given.", "Within one search, any second potential only recalculates the energies, with no atom moved, and its figures aren't given here."], "structure": {"cell": {"a": 4.174, "b": 10.629, "c": 13.948}, "sites": [["Ca", "4c", 0, 0.0055, 0.25], ["Ca", "8f", 0, 0.2859, 0.103], ["Pd", "4c", 0, 0.7133, 0.25], ["Pd", "8f", 0, 0.4276, 0.5868], ["Ge", "4a", 0, 0, 0]], "relaxed_in": "r²SCAN", "starting_structure": "a calculated one from the Alexandria database"}, "values": {"barrier_eV": null}, "ground_state": {"method": "r²SCAN", "program": "dft", "energy_above_hull_meV_per_atom": 55, "magnetic_order": "none"}, "notes_on_the_results": {"notes": ["No barrier is given, since in the learned potential PET-MAD the extra Ca takes a site of Pd and pushes that atom out, which would then move on in its place.", "The interstitial can rest in several forms. The lowest turned up only along one of the paths, and is at (0.00, 0.56, 0.10), with 3 Pd at 2.76 to 2.95 Å and 2 Ge at 2.88 Å (1 atom of Pd has moved 3.0 Å). Form A, which is 0.42 eV higher, is at (0.50, 0.45, 0.05), with 1 Ge at 2.75 Å and 4 Pd at 2.76 to 2.83 Å (1 atom of Ge has moved 1.9 Å). Form B, which is 0.44 eV higher, is at (0.50, 0.39, 0.07), with 1 Ge at 2.74 Å, 6 Pd at 2.82 to 3.14 Å and 4 Ca at 2.94 to 3.27 Å (1 atom of Ge has moved 1.2 Å). Form C, which is 0.99 eV higher, is at (0.50, 0.08, 0.75), with 5 Pd at 2.82 to 3.03 Å and 4 Ca at 2.88 to 2.96 Å.", "Energies are counted from the interstitial's lowest form. The interstitial's lowest hops are one from form A to form B, of 0.76 Å in the bc plane, with its saddle at 0.67 eV; one from form A to form B, in which 2 atoms move together, by 2.86 and 2.40 Å, at 1.13 eV; one from form A to form A, in which 2 atoms move together, by 2.86 and 2.86 Å, at 1.13 eV; one from form B to form B, in which 2 atoms move together, by 2.41 and 2.40 Å, at 1.15 eV; one from form B to form B, in which 2 atoms move together, by 2.82 and 2.82 Å, at 1.16 eV. Of 40 candidate hops, 28 were followed to a saddle, and 8 of those proved to be several hops in a row.", "As the potential relaxes them, without DFT, the hops that it followed to a saddle cross the crystal along a at 1.13 eV, which fails a check and may be far off. That figure doesn't count as a value. Halfway along, and roughly relaxed by the potential in the smaller cell, one hop whose saddle wasn't reached lies at 0.97 eV. The search broke down there, so that is no result. Its band had its highest image at 3.13 eV when given up, which is no result either. Every barrier, place, length and energy here, but the perfect crystal's, comes from structures that the learned potential relaxed and DFT didn't."]}, "run_times": {"this_property": ["The learned potential PET-MAD, relaxations and nudged elastic bands for an interstitial's hops, then single points of the smaller cell in PET-OMat (71 atoms, at least 28 paths, minima and saddles relaxed again with 281 atoms): 4.3 h on 16 vCPUs (AMD EPYC)."]}}